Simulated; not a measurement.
{"formula": "KHgSbTe3", "space_group": "Cmc2_1", "property": "Bader charges", "method": {"name": "r²SCAN+rVV10, with Bader's analysis of the density", "program": "our DFT code", "known_error": "In our tests on over 100 crystals, our DFT code's and VASP's mean charges of an element differed by 0.01 e in the median, and by about 0.3 e at most, in perchlorates, where our DFT code's match a calculation with all the electrons."}, "notes": ["Sites are numbered by element in the order of the structure's list, and are given only where an element's atoms differ by 0.05 e or more.", "A Bader charge is not an oxidation state: in a salt it's usually smaller, and in an alloy it also counts how the atoms share the space.", "Our own script averages the atoms' charges, and gives any maximum of the density on a bond between two like atoms of a non-metal or metalloid to those atoms.", "The values leave out spin–orbit coupling.", "The remaining notes are on the crystal's structure and ground state.", "Without spin–orbit coupling, a narrow gap in r²SCAN+rVV10 of a compound of Sb, Te, Hg or Tl can be too wide as well as too narrow."], "values": {"mean_charges_e": {"K": 0.81, "Hg": 0.06, "Sb": 0.68, "Te": -0.52}, "charges_of_unlike_sites_e": {"Te1": -0.48, "Te2": -0.52, "Te3": -0.56}, "mean_basin_volumes_Å3": {"K": 22.4, "Hg": 26.5, "Sb": 25.1, "Te": 41.9}}, "structure": {"cell": {"a": 4.489, "b": 15.147, "c": 11.757}, "sites": [["K", "4a", 0, 0.2466, 0], ["Hg", "4a", 0, 0.4489, 0.4916], ["Sb", "4a", 0, 0.0086, 0.7387], ["Te", "4a", 0, 0.0707, 0.5038], ["Te", "4a", 0, 0.356, 0.2871], ["Te", "4a", 0, 0.3672, 0.7064]], "relaxed_in": "r²SCAN+rVV10", "starting_structure": "a calculated one, made by putting other elements into a structure from the Materials Project or the Crystallography Open Database and relaxing it with the learned potential PET-OMat"}, "ground_state": {"method": "r²SCAN+rVV10", "program": "our DFT code", "energy_above_hull_meV_per_atom": 0, "magnetic_order": "none"}, "run_times": {"this_property": ["Our DFT code, r²SCAN+rVV10 single point with Bader charges (12 atoms, 120 k-points): 80 s on 4 vCPUs (Intel Xeon)."]}}